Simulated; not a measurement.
{"material": "amorphous SiO₂/largely crystalline HfO₂ with an oxide layer of 50% Ba and 50% La", "family": "dipole layers between amorphous silica and largely crystalline hafnia", "design": {"dopant": "Ba", "codopant": "La", "share": 50}, "added_cations_1e14_per_cm2": {"Ba": 3.63, "La": 3.63}, "method": "Learned potentials made this structure. NEP89 quenched the two films, and PET-MAD relaxed them, and then, with every mass set to 25 u, melted the middle of the stack at 5000 K, held it at 3200 K for 4.5 ps, cooled it to 1400 K in 9 ps and then to 100 K, and relaxed it. r²SCAN at 500 eV (PAW, Γ point, dipole correction) then relaxed it for up to 12 steps, towards 0.12 eV/Å. Atoms tagged 0 stayed where the potentials put them, and those tagged 2 moved as one body. The undoped stacks' and crystalline oxides' values were calculated beforehand in the DFT code, with the same PAW files. A threshold shift is the vacuum step of a blank, which is the same stack with a layer of HfO₂, less this stack's.", "check_against_measurements": "This method missed its check: for six elements, differences between mean shifts were 0.32 V off, where 0.25 was allowed and predicting no change gives 0.44. That supports a large change's direction, and not its size. The other quantities are unchecked. No measured shift was compared for Ba.", "limits": "There is no silicon channel, gate metal or fixed charge, and the layer was put at the interface by hand. The potentials have no explicit long-range electrostatics. PET-MAD's energies favour large dipoles more than r²SCAN's do, so it probably exaggerates differences between layers. The slab's free faces can set its gap. The melt's height is fixed by an assumed volume for each oxide, which the added thickness mostly repeats.", "note": "This is one small glass. Its step scatters from glass to glass by 0.6 to 1.2 V, depending on the layer, so only the mean of many is a prediction. A state's shares are as the DFT code divides it among the atoms, and another division would give other shares.", "zero_of_the_shifts": "The blank only adds HfO₂ to HfO₂, which should shift nothing, yet its vacuum step lies 0.26 ± 0.05 V from that of the stack with no layer, for an unknown cause. So the zero of these shifts is unsure by about that much, and those from the blank were mostly more negative than the measured ones.", "threshold_shift_of_all_cells_V": {"mean": -1.017, "standard_error": 0.071, "cells": 128, "mean_from_the_stack_with_no_layer": -0.752}, "r2SCAN": {"vacuum_step_hafnia_less_silica_eV": -2.119, "slab_gap_eV": 3.861, "highest_filled_state_shares": {"O": 0.93, "Si": 0.03, "Hf": 0.0, "Ba": 0.0, "La": 0.04}, "lowest_empty_state_shares": {"O": 0.42, "Si": 0.0, "Hf": 0.58, "Ba": 0.0, "La": 0.0}, "threshold_shift_V": 0.265, "largest_force_left_eV_per_angstrom": 0.055, "dopants": {"Ba": {"effective_coordination_number": 6.44, "oxygen_bond_angstrom": 2.78, "share_of_its_oxygens_on_Si": 0.5, "share_of_its_oxygens_on_Hf": 0.69}, "La": {"effective_coordination_number": 5.36, "oxygen_bond_angstrom": 2.426, "share_of_its_oxygens_on_Si": 0.94, "share_of_its_oxygens_on_Hf": 0.18}}, "Si_O_Si_bridges": 36, "oxygens_on_one_Si": 24, "O_O_bonds": 0}, "structure_from_the_learned_potentials": {"cell_angstrom": [10.5, 10.5, 30.0], "elements": "O O O O O O O O O O Si O O Si O Si O Si Si Si O O Si O Si Si O O O O O O O O O Si Si Si Si O O O O Si Si Si Si O O O O O O Si O Si Si Si O Si Si O O O Si O O O O O O O Hf O O Hf O O O Hf Hf O Hf O Hf Hf Hf Hf O Hf O O Hf O O O Hf Hf Hf O O O O O O O O O O O O Hf Hf O Hf Hf O O O Hf O O Hf O O O O O Hf O O O O O O Hf O O Hf O O O O Hf Ba La O La La O O Ba O O O O La O O Ba O Ba", "tags": "000000101001100110010111001110000001011111110011010100101011101010111111111211222211112211212122112222211112221211221211111121212122122122112222111111111111111111", "positions_angstrom": [[5.554, 1.892, 6.4], [6.562, 4.452, 5.891], [10.26, 9.547, 7.837], [0.335, 1.472, 8.956], [4.855, 10.169, 7.764], [3.696, 0.195, 5.423], [9.315, 3.377, 12.514], [0.95, 10.071, 5.51], [1.491, 8.296, 12.121], [6.982, 8.707, 7.865], [5.445, 3.518, 6.694], [4.652, 9.102, 14.738], [2.877, 3.4, 11.864], [2.313, 3.588, 6.327], [0.058, 5.784, 8.102], [4.712, 6.596, 10.019], [2.934, 5.996, 15.558], [0.138, 5.9, 6.488], [1.889, 1.726, 8.559], [4.684, 9.536, 16.247], [4.656, 7.613, 8.669], [3.077, 9.347, 10.211], [2.733, 5.791, 17.147], [7.806, 3.949, 10.222], [2.177, 0.62, 5.884], [10.296, 10.442, 9.166], [6.796, 4.015, 12.843], [1.068, 4.862, 10.398], [7.476, 1.764, 11.579], [8.821, 9.131, 5.806], [3.919, 3.954, 6.236], [5.776, 3.847, 8.284], [0.394, 7.495, 6.138], [2.238, 0.575, 7.492], [6.264, 9.827, 5.624], [4.464, 9.238, 11.062], [7.304, 8.705, 6.252], [2.462, 4.842, 11.226], [0.354, 6.149, 9.661], [3.072, 2.021, 18.838], [8.811, 0.145, 9.816], [6.124, 5.826, 10.02], [3.569, 5.483, 10.189], [6.642, 5.402, 13.84], [7.601, 5.665, 6.334], [6.919, 4.729, 9.088], [8.478, 0.445, 11.376], [4.248, 10.196, 12.3], [7.612, 5.646, 7.956], [4.579, 7.611, 11.349], [9.173, 5.46, 5.887], [9.882, 0.902, 12.159], [2.057, 3.175, 7.875], [10.387, 9.056, 6.294], [0.635, 9.758, 10.33], [5.102, 0.3, 6.28], [0.271, 8.708, 15.286], [5.566, 8.991, 8.63], [9.676, 6.728, 10.573], [1.7, 8.554, 10.559], [7.857, 3.373, 11.764], [7.103, 7.134, 5.797], [0.31, 8.817, 16.912], [1.957, 2.213, 5.461], [9.752, 2.021, 13.408], [1.336, 4.87, 5.977], [5.744, 9.571, 10.125], [5.104, 5.809, 13.587], [7.92, 6.342, 13.583], [1.515, 7.33, 9.55], [2.8, 1.618, 9.846], [7.87, 9.695, 12.151], [6.41, 0.369, 20.479], [9.879, 1.999, 18.946], [8.402, 6.927, 20.97], [1.336, 7.169, 23.044], [6.695, 5.08, 15.481], [8.492, 4.397, 20.55], [8.336, 5.803, 24.52], [10.087, 4.504, 24.149], [4.839, 1.92, 23.047], [4.839, 5.8, 24.516], [7.995, 2.972, 19.288], [9.635, 9.572, 19.281], [1.233, 2.862, 18.406], [6.066, 4.738, 17.37], [6.585, 9.752, 24.146], [6.589, 4.507, 24.147], [0.893, 4.26, 19.831], [5.361, 8.087, 19.094], [6.585, 8.28, 22.754], [1.586, 9.846, 19.907], [1.336, 1.918, 23.048], [1.354, 1.744, 20.898], [1.335, 8.609, 24.569], [8.334, 0.551, 24.524], [2.019, 0.982, 15.313], [10.164, 5.729, 20.413], [10.084, 9.754, 24.147], [3.087, 3.029, 22.763], [10.087, 3.03, 22.761], [8.333, 8.609, 24.566], [4.84, 3.36, 24.574], [1.538, 9.649, 14.726], [2.172, 7.02, 18.036], [6.146, 4.076, 19.469], [6.846, 9.099, 19.816], [4.833, 0.55, 24.519], [10.087, 8.28, 22.757], [3.086, 8.281, 22.757], [8.25, 1.395, 20.867], [8.336, 7.168, 23.042], [4.842, 1.401, 17.761], [9.943, 6.598, 18.639], [4.836, 7.168, 23.042], [3.088, 4.504, 24.149], [0.935, 1.723, 16.772], [1.337, 5.799, 24.517], [6.598, 6.526, 18.545], [6.891, 5.772, 20.454], [9.354, 9.26, 14.777], [5.109, 3.023, 16.787], [0.679, 8.181, 18.838], [4.17, 5.392, 17.832], [8.337, 3.361, 24.574], [6.654, 1.441, 18.768], [10.084, 5.751, 22.562], [1.737, 4.439, 17.251], [8.337, 1.917, 23.049], [4.819, 1.641, 20.988], [1.336, 3.358, 24.577], [3.079, 0.502, 22.562], [5.046, 6.892, 20.746], [3.086, 5.753, 22.563], [10.082, 0.502, 22.564], [3.019, 0.618, 20.434], [4.836, 8.608, 24.57], [6.584, 0.502, 22.563], [10.189, 0.525, 20.39], [4.557, 10.14, 19.418], [1.333, 0.549, 24.521], [6.588, 5.752, 22.559], [6.589, 3.031, 22.76], [3.085, 9.755, 24.147], [3.443, 4.651, 20.319], [3.53, 4.164, 14.076], [8.66, 1.698, 14.516], [9.351, 7.849, 12.574], [3.056, 7.62, 13.762], [4.691, 8.296, 17.252], [5.943, 0.073, 16.566], [6.184, 0.628, 13.78], [8.013, 3.9, 17.572], [0.805, 2.056, 13.927], [1.072, 7.123, 20.794], [0.484, 7.246, 14.633], [2.262, 1.139, 11.873], [3.497, 0.174, 16.664], [2.415, 5.685, 12.619], [8.821, 0.346, 16.779], [3.459, 1.79, 14.248], [9.462, 5.641, 16.128]]}, "structure_after_r2SCAN": {"cell_angstrom": [10.5, 10.5, 30.0], "elements": "O O O O O O O O O O Si O O Si O Si O Si Si Si O O Si O Si Si O O O O O O O O O Si Si Si Si O O O O Si Si Si Si O O O O O O Si O Si Si Si O Si Si O O O Si O O O O O O O Hf O O Hf O O O Hf Hf O Hf O Hf Hf Hf Hf O Hf O O Hf O O O Hf Hf Hf O O O O O O O O O O O O Hf Hf O Hf Hf O O O Hf O O Hf O O O O O Hf O O O O O O Hf O O Hf O O O O Hf Ba La O La La O O Ba O O O O La O O Ba O Ba", "tags": "000000101001100110010111001110000001011111110011010100101011101010111111111211222211112211212122112222211112221211221211111121212122122122112222111111111111111111", "positions_angstrom": [[5.554, 1.892, 6.4], [6.562, 4.452, 5.891], [10.26, 9.547, 7.837], [0.335, 1.472, 8.956], [4.855, 10.169, 7.764], [3.696, 0.195, 5.423], [9.402, 3.308, 12.477], [0.95, 10.071, 5.51], [1.547, 8.274, 12.096], [6.982, 8.707, 7.865], [5.445, 3.518, 6.694], [4.802, 9.01, 14.668], [2.961, 3.355, 11.803], [2.313, 3.588, 6.327], [0.058, 5.784, 8.102], [4.727, 6.586, 9.998], [3.045, 5.811, 15.513], [0.138, 5.9, 6.488], [1.889, 1.726, 8.559], [4.846, 9.418, 16.183], [4.656, 7.613, 8.669], [3.097, 9.347, 10.203], [2.921, 5.632, 17.11], [7.829, 3.938, 10.208], [2.177, 0.62, 5.884], [10.296, 10.442, 9.166], [6.888, 3.975, 12.827], [1.112, 4.836, 10.381], [7.527, 1.731, 11.564], [8.821, 9.131, 5.806], [3.919, 3.954, 6.236], [5.776, 3.847, 8.284], [0.394, 7.495, 6.138], [2.238, 0.575, 7.492], [6.264, 9.827, 5.624], [4.481, 9.218, 11.054], [7.304, 8.705, 6.252], [2.521, 4.798, 11.182], [0.402, 6.131, 9.648], [3.222, 1.82, 18.82], [8.811, 0.124, 9.804], [6.144, 5.827, 10.028], [3.605, 5.452, 10.137], [6.784, 5.349, 13.831], [7.601, 5.665, 6.334], [6.919, 4.729, 9.088], [8.501, 0.396, 11.368], [4.267, 10.155, 12.306], [7.612, 5.646, 7.956], [4.584, 7.591, 11.333], [9.173, 5.46, 5.887], [9.917, 0.83, 12.134], [2.057, 3.175, 7.875], [10.387, 9.056, 6.294], [0.648, 9.731, 10.311], [5.102, 0.3, 6.28], [0.436, 8.62, 15.264], [5.566, 8.991, 8.63], [9.742, 6.717, 10.574], [1.726, 8.536, 10.532], [7.934, 3.332, 11.733], [7.103, 7.134, 5.797], [0.483, 8.711, 16.889], [1.957, 2.213, 5.461], [9.825, 1.945, 13.378], [1.336, 4.87, 5.977], [5.757, 9.564, 10.125], [5.276, 5.836, 13.57], [8.106, 6.242, 13.646], [1.568, 7.306, 9.529], [2.819, 1.595, 9.824], [7.899, 9.655, 12.156], [6.55, 0.132, 20.426], [10.018, 1.788, 18.91], [8.544, 6.718, 20.935], [1.481, 6.92, 23.001], [6.815, 4.926, 15.445], [8.641, 4.197, 20.501], [8.48, 5.554, 24.477], [10.231, 4.254, 24.106], [4.983, 1.67, 23.004], [4.983, 5.551, 24.474], [8.144, 2.766, 19.254], [9.758, 9.363, 19.252], [1.389, 2.665, 18.403], [6.252, 4.567, 17.333], [6.729, 9.503, 24.103], [6.733, 4.258, 24.104], [1.002, 4.046, 19.82], [5.492, 7.858, 19.021], [6.729, 8.031, 22.712], [1.717, 9.636, 19.865], [1.48, 1.669, 23.006], [1.497, 1.524, 20.858], [1.479, 8.36, 24.526], [8.478, 0.301, 24.481], [2.156, 0.892, 15.276], [10.302, 5.545, 20.357], [10.228, 9.505, 24.104], [3.232, 2.78, 22.72], [10.231, 2.781, 22.718], [8.478, 8.36, 24.524], [4.984, 3.111, 24.531], [1.714, 9.548, 14.709], [2.341, 6.863, 17.99], [6.291, 3.873, 19.432], [6.97, 8.864, 19.762], [4.977, 0.301, 24.476], [10.231, 8.03, 22.714], [3.23, 8.032, 22.714], [8.388, 1.183, 20.838], [8.48, 6.919, 22.999], [4.991, 1.247, 17.726], [10.104, 6.414, 18.582], [4.98, 6.919, 23.0], [3.232, 4.254, 24.106], [1.072, 1.621, 16.726], [1.481, 5.55, 24.475], [6.787, 6.331, 18.514], [7.035, 5.564, 20.411], [9.543, 9.217, 14.742], [5.251, 2.877, 16.785], [0.82, 8.003, 18.774], [4.386, 5.328, 17.789], [8.481, 3.112, 24.531], [6.797, 1.237, 18.745], [10.228, 5.502, 22.519], [1.999, 4.251, 17.321], [8.481, 1.668, 23.006], [4.966, 1.407, 20.952], [1.48, 3.108, 24.534], [3.223, 0.253, 22.52], [5.186, 6.681, 20.706], [3.231, 5.504, 22.52], [10.226, 0.252, 22.521], [3.162, 0.398, 20.389], [4.98, 8.359, 24.527], [6.728, 0.253, 22.52], [10.323, 0.311, 20.344], [4.692, 9.905, 19.405], [1.478, 0.3, 24.478], [6.732, 5.503, 22.516], [6.733, 2.782, 22.717], [3.229, 9.506, 24.104], [3.554, 4.514, 20.227], [3.742, 4.095, 13.958], [8.743, 1.668, 14.506], [9.441, 7.817, 12.571], [3.155, 7.55, 13.729], [4.882, 8.168, 17.174], [6.097, -0.04, 16.504], [6.224, 0.613, 13.754], [8.181, 3.71, 17.543], [0.887, 1.929, 13.887], [1.235, 6.893, 20.764], [0.617, 7.156, 14.62], [2.302, 1.08, 11.831], [3.648, 0.044, 16.612], [2.521, 5.626, 12.584], [8.93, 0.22, 16.722], [3.578, 1.748, 14.241], [9.646, 5.43, 15.987]]}, "run_times": ["melt and quench of 2 cells with the learned potential PET-MAD, 64 runs (162 atoms): 1,986 to 5,332 s each on 4 vCPUs (AMD EPYC, Intel Xeon).", "r²SCAN relaxation, 128 runs (162 atoms): 138 to 1,000 s each on 16 vCPUs (AMD EPYC, Intel Xeon).", "HSE06 single point, 4 runs (162 atoms): 457 to 751 s each on 16 vCPUs (AMD EPYC)."]}